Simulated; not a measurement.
{"formula": "ZnSiN2", "space_group": "Pna2_1", "property": "second-order optical susceptibility", "method": {"name": "r²SCAN perturbation theory to third order, for the electrons at low frequency with the ions held", "program": "The DFT code, with our own scripts for the figures over directions", "known_error": "In our tests on 17 crystals with gaps over 1.5 eV in r²SCAN, a main entry was typically 15% from the one measured with infrared light and at worst 3 times it, in NaNO₂, and small entries were far rougher."}, "notes": ["The response has local fields but no excitons, and keeps r²SCAN's own gap, which is about 3.9 eV on its k-mesh, though a mesh can miss the band edges.", "d is half of χ⁽²⁾, in Voigt's notation with x, y and z along a, b and c. Symmetry, and Kleinman's at low frequency, gives the entries that aren't listed, and all change sign in the inverted crystal.", "A powder's d is Kurtz and Perry's root mean square over orientations, which ignores phase matching. The largest d is a size, without its sign.", "Miller's ratio is the powder's d over the cube of the mean linear susceptibility.", "The remaining notes are on the crystal's structure and ground state.", "The gap in r²SCAN is typically 20 to 30% too narrow, by our tests."], "caution": "Some of these results are doubtful; see the notes after them.", "values": {"powder_d_pm_per_V": 1.73, "largest_d_with_pump_and_harmonic_polarised_alike_pm_per_V": 2.48, "light_polarised_for_that_d": "along c", "d_pm_per_V": {"d33": 2.48, "d32": -2.31, "d31": -0.96}, "refractive_indices_for_light_polarised": {"along a": 2.167, "along b": 2.196, "along c": 2.207}, "miller_ratio_pm_per_V": 0.032}, "measured": ["Measured on ZnSiN2 (Pna21): refractive index 2.18 (film, at 676.4 nm, in the basal plane, TM guided mode, assumed to be n_y).", "Measured on ZnSiN2 (Pna21): refractive index 2.205 (film, at 676.4 nm, along c, TE max guided mode, assumed to be n_z).", "Measured on ZnSiN2 (Pna21): refractive index 2.179 (film, at 676.4 nm, in the basal plane, TE min guided mode, assumed to be n_x)."], "structure": {"cell": {"a": 5.235, "b": 6.254, "c": 5.022}, "sites": [["Zn", "4a", 0.0837, 0.1245, 0], ["Si", "4a", 0.0727, 0.6251, 0.0009], ["N", "4a", 0.0555, 0.5988, 0.3468], ["N", "4a", 0.1077, 0.1519, 0.4055]], "relaxed_in": "r²SCAN", "starting_structure": "a calculated one from the Materials Project"}, "ground_state": {"method": "r²SCAN", "program": "dft", "energy_above_hull_meV_per_atom": 0, "magnetic_order": "none"}, "notes_on_the_results": {"notes": ["The k-points, the basis and the real-space grids leave an error of up to about 6% of the largest entry of χ⁽²⁾. That is the program's own bound, whose part from the k-points was 2 to 25 times the true error in our tests."]}, "run_times": {"this_property": ["r²SCAN DFPT Raman tensors and χ⁽²⁾ with their ground state, 2 runs (16 atoms): 14 min (3×3×3 k-mesh, 6×6×6 k-mesh for the field's response in a reduced basis) and 16 min (80 k-points, 288-point k-mesh for the field's response in a reduced basis) on 16 vCPUs (AMD EPYC)."]}}